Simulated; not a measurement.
{"formula": "Ba2Ir3ZnSn4", "space_group": "P-4m2", "property": "optical response and colour of a metal", "method": {"name": "r²SCAN", "program": "dft", "known_error": "In our tests on 21 metals, its reflectance near 633 nm missed the measured one by 4 percentage points in the median, but by 19 to 28 in copper, TiN and AuAl₂, and in an earlier test by 38 in VN."}, "notes": ["The spectrum is that of independent particles, without local fields or spin–orbit coupling. The free electrons' damping isn't calculated, but taken as 0.1 eV. The transitions between bands are smeared by 0.1 eV, and their lifetimes, which would smooth peaks and dips, are left out.", "A reflectance is a flat surface's at normal incidence, and the colour is that of its mirror reflection in daylight. They and ε are means over polarisations. The film is free-standing and has that mean ε, and the sunlight is AM1.5G. The sphere is far smaller than the wavelength, and a value for a range is a mean over photon energy. The dip is the lowest clear local minimum from 390 to 750 nm, and its place is only rough.", "The lowest plasmon is taken as the first energy at which ε₁ rises through zero with an ε₂ under 2, or under 5 if that zero is sharp. The strongest peak of energy loss can lie far higher. Over 8 eV ε₁ often grazes zero, so the plasmon can be many eV wide, and another zero could have counted. Its energy hasn't been tested against measurement."], "structure": {"cell": {"a": 4.699, "c": 10.793}, "sites": [["Ba", "2g", 0, 0.5, 0.2453], ["Ir", "1a", 0, 0, 0], ["Ir", "2g", 0, 0.5, 0.6233], ["Zn", "1b", 0.5, 0.5, 0], ["Sn", "1c", 0.5, 0.5, 0.5], ["Sn", "1d", 0, 0, 0.5], ["Sn", "2g", 0, 0.5, 0.8718]], "relaxed_in": "r²SCAN", "starting_structure": "a calculated one from the Alexandria database"}, "values": {"unscreened_plasma_energy_of_free_electrons_eV": 3.89, "least_unscreened_plasma_energy_over_polarisations_eV": 2.49, "polarisation_of_plasmon_and_onset": "across c", "lowest_plasmon_eV": 11.76, "interband_onset_eV": null, "reflectance_percent": {"450 nm": 41, "550 nm": 61, "633 nm": 62, "650 nm": 60}, "permittivity_at_633_nm": {"ε1": -7.6, "ε2": 18}, "dip_in_reflectance": {"wavelength_nm": 700, "reflectance_percent": 59}, "interband_ε2": {"0.5 eV": 78, "0.75 eV": 40, "1 eV": 25, "1.25 eV": 22, "1.5 eV": 20, "2 eV": 17, "3 eV": 7.3, "5 eV": 6.7}, "plasmonic_quality_−ε1/ε2_at_633_nm": 0.42, "colour_CIELAB": {"L*": 81, "a*": -2, "b*": 17, "C*": 18}, "sunlight_absorbed_by_an_opaque_piece_percent": 40, "daylight_through_a_10_nm_film_percent": 36, "width_of_hyperbolic_range_eV": 0.0, "absorption_of_a_small_sphere_in_water_um2_per_um3": {"400 to 700 nm": 27, "700 to 1350 nm": 6.3}, "mean_interband_ε2_from_800_to_2500_nm": 33}, "ground_state": {"method": "r²SCAN", "program": "dft", "energy_above_hull_meV_per_atom": 93, "magnetic_order": "none"}, "notes_on_the_results": {"notes": ["The free electrons' plasma energy is 3.89 eV (4.4 across c and 2.5 along c). The plasmon is given for light polarised across c, where the crystal conducts best. That polarisation's ε₁ first rises through zero at 3.46 eV, but with an ε₂ of 6.1 that is too damped to count as a plasmon. The lowest zero that is sharp, or has little loss, is the plasmon at 11.76 eV.", "Up to 8 eV, the mean ε₂ of the transitions between bands has a local peak of 8.2 at 4.4 eV. For light polarised across c, the ε₂ of the transitions between bands is already over 1 at 0.3 eV, the lowest energy that is looked at, so no onset is given. A clear window, in which it stays under 1 just above the plasmon, is looked for only where the plasmon lies under 5 eV.", "At 633 nm, depending on the polarisation, it reflects 62% across c and 60% along c, a contrast of 2 points.", "Between 0.5 and 5 eV, a small sphere of it in water absorbs with its most prominent peak at 3.23 eV, where its cross-section for each volume is 42 μm² per μm³ and ε is −0.83 + 6.8i for the polarisation that absorbs most. By 5 eV that cross-section has risen further, to 58. The sphere's plasmon needs ε₁ near −3.5 and a small ε₂.", "From 2.97 eV to 3.46 eV, ε₁ is negative for one polarisation and positive for another, and that is the widest of several such stretches. But to count as hyperbolic it has to be larger in size than ε₂ in both, and no such range is 0.05 eV wide. Within that stretch it comes nearest at 3.19 eV, where ε is −0.99 + 6.9i across c and 0.84 + 5.7i along c."]}, "run_times": {"this_property": ["r²SCAN single point with independent-particle optics (10 atoms, 256 k-points, 128-point k-mesh for the optics, 166 bands, k·p interpolation between the k-points): 2.4 min on 4 vCPUs (AMD EPYC)."]}}